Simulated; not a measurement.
{"formula": "Hf2N2S", "space_group": "P6_3/mmc", "property": "band gap", "method": {"name": "HSE06, without phonons or spin–orbit coupling, but for the values that name the coupling", "program": "dft", "known_error": "In our tests on 150 semiconductors to which it gave 1 to 4 eV, HSE06 missed the measured gap by 0.3 eV on average, and was up to about 1 eV too narrow in ionic ones."}, "notes": ["The change that spin–orbit coupling makes to the gap is from HSE06 made self-consistent with it."], "structure": {"cell": {"a": 3.581, "c": 12.791}, "sites": [["Hf", "4f", "1/3", "2/3", 0.1021], ["N", "4f", "1/3", "2/3", 0.5678], ["S", "2b", 0, 0, 0.25]], "relaxed_in": "r²SCAN", "starting_structure": "a calculated one from the Open Quantum Materials Database"}, "values": {"band_gap_eV": 1.77, "gap_type": "indirect", "valence_top_at": "Γ", "conduction_bottom_at": "K", "least_direct_gap_eV": 2.96, "least_direct_gap_at": "Γ", "band_gap_with_spin_orbit_eV": 1.76, "least_direct_gap_with_spin_orbit_eV": 2.94}, "ground_state": {"method": "r²SCAN", "program": "dft", "energy_above_hull_meV_per_atom": 0, "band_gap_eV": 1.21, "band_gap_with_spin_orbit_eV": 1.19, "magnetic_order": "none"}, "run_times": {"this_property": ["HSE06 single point with band energies, 2 runs (10 atoms): 10 s (50 k-points, bands at 1 k-point) and 42 s (192 k-points, bands at 2 k-points) on 16 vCPUs (AMD EPYC).", "HSE06+SOC single point with band energies (10 atoms, 50 k-points, bands at 1 k-point): 49 s on 16 vCPUs (AMD EPYC).", "Together these used 27 vCPU-minutes."]}}